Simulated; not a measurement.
{"formula": "FeAsS", "space_group": "P2_1/c", "property": "point defect", "of": {"defect": "O on S's site"}, "method": {"name": "r²SCAN supercell at one k-point, searched from several starting structures in PBEsol, corrected for its size, and set against HSE06's band edges", "program": "VASP 6.6.1, with our DFT code for the band edges and the permittivity, and pydefect 0.10.1 for the correction"}, "notes": ["Charges from +2 to −2 were calculated, in a supercell of 72 atoms whose images lie 10.7 Å apart. There, at one mean-value k-point, away from Γ, VASP relaxed 20 defect structures with PBEsol, and then, with r²SCAN, the best at each charge that the defect held. A relaxation stops, often at its first step in the second functional, once it is predicted to gain under 4 meV more in the first or 8 meV in the second, and that gain is counted. One that runs out of steps may have up to 50 meV left. The size correction (after Kumagai and Oba) uses a static permittivity of 29 to 33 by axis.", "O₂ is taken as no richer than at 1000 K and 1 bar, and all else is at 0 K."], "structure": {"cell": {"a": 5.697, "b": 5.643, "c": 5.714, "beta": 111.72}, "sites": [["Fe", "4e", 0.2126, 0.0087, 0.2038], ["As", "4e", 0.3527, 0.6304, 0.1288], ["S", "4e", 0.1523, 0.1304, 0.8225]], "relaxed_in": "r²SCAN", "starting_structure": "a measured one from the Crystallography Open Database"}, "values": {"host_band_gap_eV": 1.28, "stable_charges": [2, 1, 0, -1], "transition_levels": [{"charges": "+2/+1", "above_valence_band_eV": 0.44, "below_conduction_band_eV": 0.84}, {"charges": "+1/0", "above_valence_band_eV": 0.5, "below_conduction_band_eV": 0.78}, {"charges": "0/-1", "above_valence_band_eV": 0.95, "below_conduction_band_eV": 0.33}], "formation_energy_with_fermi_level_at_valence_band_top_eV": {"+2": 1.11, "+1": 1.55, "0": 2.05, "-1": 2.99, "-2": 4.52}, "formation_energy_with_fermi_level_in_mid_gap_eV": 2.05, "growth_for_these_energies": {"favours_the_defect": "most", "chemical_potentials_from_elements_at_0_K_eV": {"O": -2.56, "S": -0.7}, "in_equilibrium_with": ["elemental As", "solid FeS from the Materials Project", "solid FeAs₂ from the Materials Project", "solid Fe₃O₄ from the Materials Project"]}, "unpaired_electrons": {"+2": 2, "+1": 1, "0": 0, "-1": 1}, "capture_of_a_carrier": {"charge_before": 1, "captures": "electron", "zero_phonon_line_eV": 0.78, "relaxation_energy_eV": 0.11, "mean_phonon_energy_meV": 43, "huang_rhys_factor": 2.6, "classical_barrier_to_nonradiative_capture_eV": 1.04, "emission_peak_if_radiative_eV": 0.67, "emission_width_at_300_K_eV": 0.2}}, "ground_state": {"method": "r²SCAN", "program": "our DFT code", "energy_above_hull_meV_per_atom": 5, "magnetic_order": "none"}, "notes_on_the_results": {"notes": ["Aligned by the mean electrostatic potential, HSE06's valence-band top lies 0.34 eV below r²SCAN's, and its conduction-band bottom 0.14 eV above r²SCAN's, whose gap is 0.81 eV with the supercell's settings. Unless it is said below, a deep level stays put while those edges move, so its depth changes by that edge's shift.", "At a charge of 0, it has 3 Fe at 2.00 to 2.37 Å and 1 As at 2.15 Å, where S had 3 Fe at 2.17 to 2.21 Å and 1 As at 2.37 Å. At a charge of −1, with one unpaired electron and 60% of the atoms' spin on two Fe, it has 1 As at 1.99 Å and 3 Fe at 2.14 to 2.34 Å, where S had 3 Fe at 2.17 to 2.21 Å and 1 As at 2.37 Å. At a charge of +1, with one unpaired electron and 60% of the atoms' spin on two Fe, it has 3 Fe at 1.99 to 2.34 Å and 1 As at 2.13 Å, where S had 3 Fe at 2.17 to 2.21 Å and 1 As at 2.37 Å. At a charge of +2, with two unpaired electrons and 49% of the atoms' spin on two Fe, it has 3 Fe at 1.99 to 2.31 Å and 1 As at 2.15 Å, where S had 3 Fe at 2.17 to 2.21 Å and 1 As at 2.37 Å.", "These energies put the crystal 5 meV per atom above its competing phases of other formulas, which is within the functional's error, so it is taken as level with them, which narrows the chemical potentials' range or fixes them.", "At a charge of +1 the defect can capture an electron from the conduction-band bottom, which frees 0.78 eV. The atoms then move, by 0.7 amu^½ Å in mass-weighted distance, and give 0.11 eV to phonons, so the emission peaks at 0.67 eV. Of that relaxation, 0.02 eV is the correction for the cell's size, mostly for the ions' polarisation beyond it. The motion and its forces are only those within the cell. By the forces that set off that motion, the phonons' mean energy is 43 meV, and so the Huang–Rhys factor is 2.6. That makes the band 0.16 eV wide at half its height in the cold, and 0.20 eV at 300 K. The two states' parabolas cross 1.0 eV up, which is the classical barrier to capture without light. Any error in HSE06's gap passes into these energies. Stiff modes rule the phonons' mean energy, so the Huang–Rhys factor is a lower bound. In our tests in GaN, this method's emission peaks were 0.15 to 0.9 eV too low.", "The charge +1 is stable by only 0.03 eV, which is within this method's error, so it may not be stable at all. Each charge's spin was chosen at a k-point that splits degenerate levels, and in PBEsol unless another came close there, so a higher one may be the true one. An electron that might trap itself beside it wasn't sought. Only the nearest neighbours are listed, so longer bonds may be left out. HSE06 may make the gap of a non-magnetic compound of Fe far too wide, as it does pyrite's by over 1 eV, so levels may lie nearer one edge or both than is given. The edges' error also passes into the formation energies of charged states, and of those with a shallow or localised carrier.", "The remaining notes are on the crystal's structure and ground state.", "At its size, the gap in r²SCAN is typically 20 to 40% too narrow, by our tests, and can be under half the real one."], "on_the_method": {"known_error": "This sort of defect wasn't checked systematically, but donors' levels deeper than 0.1 eV were 0.4 eV from measured ones on average, and anion vacancies' 0.6 eV; formation energies were 0.5 eV off for Schottky and Frenkel pairs, nearly all in halides, and a like calculation of neutral oxygen vacancies was 0.8 eV off."}}, "run_times": {"this_property": ["Our DFT code, r²SCAN single point (12 atoms, 48 k-points): 8 s on 4 vCPUs (AMD EPYC).", "Our DFT code, HSE06 single point with band energies (12 atoms, 96 k-points, bands at 7 k-points): 3.3 min on 16 vCPUs (AMD EPYC).", "Our DFT code, HSE06 single point (12 atoms, 96 k-points): 1.8 min on 16 vCPUs (AMD EPYC).", "Our DFT code, r²SCAN single point with band energies (12 atoms, 5×5×5 k-mesh, bands at 4 k-points): 16 s on 4 vCPUs (AMD EPYC).", "Our DFT code, r²SCAN DFPT Γ-point phonons, permittivity and Born charges with their ground state (12 atoms, 150 k-points, further k-points of its own for the field's response): 57 s on 16 vCPUs (AMD EPYC).", "pydefect, finite-size charge corrections, 22 runs: 2 to 3 s each on 4 vCPUs (AMD EPYC), summing to 47 s.", "Its runs, timed or not, include those on the perfect crystal, and any on an element, but not those behind its hull of competing phases."]}}